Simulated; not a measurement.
{"formula": "TlGeAsO6", "space_group": "P312", "property": "electric field gradients and quadrupole couplings", "method": {"name": "r²SCAN", "program": "dft", "known_error": "In our tests on 74 crystals, 83 quadrupole couplings of various elements lay typically 10% from the measured ones, and within 25% four times in five, though small ones can be far off."}, "notes": ["The gradients are for atoms at rest. Vzz is the tensor's principal value of largest size. A coupling is the size of eQVzz/h, for the isotope's tabulated quadrupole moment Q (Stone, IAEA, INDC(NDS)-0833, 2021).", "Spin–orbit coupling is left out, which can move the gradients at and beside Tl. In our tests it moved some heavy elements' by next to nothing, and Bi's in Bi₂Se₃ by over half.", "We haven't compared a gradient at Tl with measurement, so the known error doesn't cover it.", "The remaining notes are on the crystal's structure and ground state.", "The gap in r²SCAN is typically 20 to 30% too narrow, by our tests."], "values": {"sites": {"Tl": {"Vzz_1e21_V_per_m2": -7.18, "asymmetry": 0.0}, "Ge": {"Vzz_1e21_V_per_m2": 2.26, "asymmetry": 0.0, "isotope": "73Ge", "quadrupole_coupling_size_MHz": 10.7, "highest_NQR_line_MHz": 1.78}, "As": {"Vzz_1e21_V_per_m2": 1.68, "asymmetry": 0.0, "Vzz_axis": "along c", "isotope": "75As", "quadrupole_coupling_size_MHz": 12.6, "highest_NQR_line_MHz": 6.32}, "O": {"Vzz_1e21_V_per_m2": -12.3, "asymmetry": 0.45, "isotope": "17O", "quadrupole_coupling_size_MHz": 7.59, "highest_NQR_line_MHz": 2.2}}}, "structure": {"cell": {"a": 4.918, "c": 4.746}, "sites": [["Tl", "1a", 0, 0, 0], ["Ge", "1d", "1/3", "2/3", 0.5], ["As", "1f", "2/3", "1/3", 0.5], ["O", "6l", 0.3766, 0.0075, 0.2845]], "relaxed_in": "r²SCAN", "starting_structure": "a calculated one from the Alexandria database"}, "ground_state": {"method": "r²SCAN", "program": "dft", "energy_above_hull_meV_per_atom": 0, "magnetic_order": "none"}, "notes_on_the_results": {"notes": ["By Löwdin's projections, As's p orbital along the axis of Vzz holds 0.66 electrons, and the two across it 0.66 each on average. These counts move charge from anions to cations, so they compare only between sites with like neighbours, and to about 0.03 electron. In our tests an imbalance of under 0.2 electron followed the gradient poorly."]}, "run_times": {"this_property": ["r²SCAN single point with electric field gradients (9 atoms, 8×8×8 k-mesh): 27 s on 4 vCPUs (Intel Xeon).", "r²SCAN single point (9 atoms, 8×8×8 k-mesh): 35 s on 4 vCPUs (Intel Xeon).", "Together these used 4.1 vCPU-minutes."]}}